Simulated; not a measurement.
{"formula": "CrCmO3", "space_group": "Pnma", "property": "electric field gradients and quadrupole couplings", "method": {"name": "r²SCAN+U (U = 1 eV on Cr)", "program": "dft", "known_error": "In our tests on 74 crystals, none a known magnet or with a U, 83 quadrupole couplings lay typically 10% from the measured ones, but small ones can be far off, and in four salts with nearly degenerate d orbitals Fe's Mössbauer splittings were mostly 1.6 to 3 times too large."}, "notes": ["The gradients are for atoms at rest. Vzz is the tensor's principal value of largest size. A coupling is the size of eQVzz/h, for the isotope's tabulated quadrupole moment Q (Stone, IAEA, INDC(NDS)-0833, 2021). A site's number counts its element's sites in the structure's order.", "Spin–orbit coupling is left out, which can move the gradients at and beside Cm. In our tests it moved some heavy elements' by next to nothing, and Bi's in Bi₂Se₃ by over half.", "The gradients are those of the magnetic state, whose order, uneven filling of the orbitals or slight distortion can give a site a gradient or an asymmetry that the structure's symmetry forbids. Where it makes a site's atoms differ, the largest is given. An NQR line leaves out the hyperfine field of that order, which would split it.", "The remaining notes are on the crystal's structure and ground state.", "Nearly all the compounds of Cm from which the hull is built are copies of like elements' compounds, so a missing competing phase is likelier than usual.", "In our tests on oxides, the gap in r²SCAN with a U missed measured ones by 0.5 eV on average, and was about as often too wide as too narrow.", "With spin–orbit coupling a gap in r²SCAN+U is usually too narrow, so it needn't be nearer the real one than the gap without.", "r²SCAN+U can choose the wrong magnetic order, or give one to a crystal that really has none."], "caution": "Some of these results are doubtful; see the notes after them.", "values": {"sites": {"Cr": {"Vzz_1e21_V_per_m2": 0.38, "asymmetry": 0.89, "isotope": "53Cr", "quadrupole_coupling_size_MHz": 1.39, "highest_NQR_line_MHz": 0.779}, "Cm": {"Vzz_1e21_V_per_m2": null}, "O1": {"Vzz_1e21_V_per_m2": 4.63, "asymmetry": 0.15, "Vzz_axis": "along b", "isotope": "17O", "quadrupole_coupling_size_MHz": 2.87, "highest_NQR_line_MHz": 0.857}, "O2": {"Vzz_1e21_V_per_m2": 4.55, "asymmetry": 0.42, "isotope": "17O", "quadrupole_coupling_size_MHz": 2.81, "highest_NQR_line_MHz": 0.817}}}, "structure": {"cell": {"a": 5.537, "b": 7.691, "c": 5.389}, "sites": [["Cr", "4a", 0, 0, 0], ["Cm", "4c", 0.052, 0.25, 0.4874], ["O", "4c", 0.4772, 0.25, 0.5875], ["O", "8d", 0.2075, 0.5462, 0.7057]], "relaxed_in": "r²SCAN+U (U = 1 eV on Cr)", "starting_structure": "a guess, made by putting other elements into another crystal's structure, with its cell estimated from like compounds, by learned potentials and a fit to DFT's volumes"}, "ground_state": {"method": "r²SCAN+U", "program": "dft", "energy_above_hull_meV_per_atom": 0, "magnetic_order": "antiferromagnetic"}, "notes_on_the_results": {"notes": ["In 10²¹ V/m², Vzz comes out as −29.3 (asymmetry 0.19) at Cm. That isn't given as a value, since the f shell may be partly filled, and this calculation can't be relied on for which of its orbitals are filled.", "By Löwdin's projections, O1's p orbital along the axis of Vzz holds 1.60 electrons, and the two across it 1.69 each on average; O2's p orbital along the axis of Vzz holds 1.61 electrons, and the two across it 1.70 each on average. These counts move charge from anions to cations, so they compare only between sites with like neighbours, and to about 0.03 electron. In our tests an imbalance of under 0.2 electron followed the gradient poorly.", "Where the asymmetry is near 1, Vzz's sign and axis say little."]}, "run_times": {"this_property": ["r²SCAN+U single point with electric field gradients (20 atoms, 180 k-points, spin-polarised): 1.9 min on 16 vCPUs (Intel Xeon).", "r²SCAN+U single point (20 atoms, 180 k-points, spin-polarised): 3.2 min on 16 vCPUs (Intel Xeon).", "Together these used 82 vCPU-minutes."]}}